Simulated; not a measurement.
{"formula": "TiNbMo", "space_group": "I4mm", "property": "orbital make-up of the electronic states", "method": {"name": "r²SCAN, with Löwdin's projections of the states", "program": "our DFT code", "known_error": "In our tests on 61 crystals, our DFT code and VASP agreed within 0.05 eV on a centre and 1 point on a share nine times in ten, but another choice of orbitals often changes a share by 10 to 60% of itself, and typically moves a centre by 0.1 eV, or by 0.3 for an early metal's d and 0.7 for a metal's p."}, "notes": ["Our DFT code projects the states on free atoms' orbitals, made orthogonal by Löwdin's method, and our own script averages over energy, so counts and shares are approximate.", "A shell's centre is the mean energy of the middle 80% of its filled states, over all its element's atoms, and its marks are the means around their 10% and 90% points. Its count includes its share of the bonds, so a formally empty shell has one too.", "Energies are from the Fermi level, and states are counted down to −17 eV. A shell may have gaps between its marks, so its centre is a mean and needn't be a level. Weight in a distant band can pull a mark far out, and the centre too.", "Densities of states are of both spins, and are converged to about 5%, except beside narrow peaks and in dips. Those at the Fermi level are averaged over about 0.1 eV, so beside a steep edge they take in its tail.", "The rest of the states lies in shells that aren't named, such as most elements' outer s, or in no orbital, as between the atoms. Most metals' empty p shells aren't projected on, so their neighbours' counts and shares take in part of that weight."], "structure": {"cell": {"a": 3.215, "c": 9.694}, "sites": [["Ti", "2a", 0, 0, 0], ["Nb", "2a", 0, 0, 0.3127], ["Mo", "2a", 0, 0, 0.6591]], "relaxed_in": "r²SCAN", "starting_structure": "a calculated one from the Alexandria database"}, "values": {"filled_shells": {"Ti 3d": {"electrons_per_atom": 2.8, "centre_eV": -1.35, "lower_mark_eV": -3.1, "upper_mark_eV": -0.2}, "Nb 4d": {"electrons_per_atom": 4.3, "centre_eV": -1.82, "lower_mark_eV": -3.5, "upper_mark_eV": -0.3}, "Mo 4d": {"electrons_per_atom": 5.4, "centre_eV": -1.88, "lower_mark_eV": -3.4, "upper_mark_eV": -0.4}}, "states_at_the_fermi_level_per_eV_per_atom": 1.35, "mean_states_per_eV_per_atom_in_ranges_from_the_fermi_level": {"−1.5 to 0 eV": 1.42, "−0.3 to 0 eV": 1.54, "0 to 0.3 eV": 1.19, "0 to 1.5 eV": 0.66}, "shares_at_the_fermi_level_percent": {"Ti 3d": 31, "Nb 4d": 28, "Mo 4d": 27, "the rest": 14}, "states_at_the_fermi_level_per_eV_per_atom_of_its_element": {"Ti 3d": 1.26, "Nb 4d": 1.12, "Mo 4d": 1.1}}, "ground_state": {"method": "r²SCAN", "program": "our DFT code", "energy_above_hull_meV_per_atom": 39, "magnetic_order": "none"}, "notes_on_the_results": {"notes": ["Within 1.5 eV of the Fermi level the density of states, per eV and atom and averaged over about 0.1 eV, is highest (1.79) at −1.45 eV. It stays above half of that from −2.23 to +0.28 eV, which reaches beyond those 1.5 eV. Within 1.5 eV of the Fermi level it is lowest (0.42) at +1.00 eV.", "The remaining notes are on the crystal's structure and ground state.", "Another structure of this formula, one from Alexandria in space group P3m1, lies 21 meV per atom below the crystal."]}, "run_times": {"this_property": ["Our DFT code, r²SCAN single point with density of states (3 atoms, 12×12×12 k-mesh, 21×21×21 k-mesh for the density of states): 57 s on 4 vCPUs (Intel Xeon)."]}}